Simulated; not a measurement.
{"formula": "TiCu4ZnGa2", "space_group": "P4/mmm", "property": "optical response and colour of a metal", "method": {"name": "r²SCAN", "program": "dft", "known_error": "In our tests on 21 metals, its reflectance near 633 nm missed the measured one by 4 percentage points in the median, but by 19 to 28 in copper, TiN and AuAl₂, and in an earlier test by 38 in VN."}, "notes": ["The spectrum is that of independent particles, without local fields or spin–orbit coupling. The free electrons' damping isn't calculated, but taken as 0.1 eV. The transitions between bands are smeared by 0.1 eV, and their lifetimes, which would smooth peaks and dips, are left out.", "A reflectance is a flat surface's at normal incidence, and the colour is that of its mirror reflection in daylight. They and ε are means over polarisations. The film is free-standing and has that mean ε, and the sunlight is AM1.5G. The sphere is far smaller than the wavelength, and a value for a range is a mean over photon energy. The dip is the lowest clear local minimum from 390 to 750 nm, and its place is only rough.", "r²SCAN puts the filled d bands of Cu too high, so any transitions from them begin too low, in a true metal by some tenths of an eV.", "The lowest plasmon is taken as the first energy at which ε₁ rises through zero with an ε₂ under 2, or under 5 if that zero is sharp. The strongest peak of energy loss can lie far higher. Over 8 eV ε₁ often grazes zero, so the plasmon can be many eV wide, and another zero could have counted. Its energy hasn't been tested against measurement."], "structure": {"cell": {"a": 3.968, "c": 6.665}, "sites": [["Ti", "1a", 0, 0, 0], ["Cu", "4i", 0, 0.5, 0.2614], ["Zn", "1d", 0.5, 0.5, 0.5], ["Ga", "1b", 0, 0, 0.5], ["Ga", "1c", 0.5, 0.5, 0]], "relaxed_in": "r²SCAN", "starting_structure": "a calculated one from the Open Quantum Materials Database"}, "values": {"unscreened_plasma_energy_of_free_electrons_eV": 4.91, "least_unscreened_plasma_energy_over_polarisations_eV": 3.94, "polarisation_of_plasmon_and_onset": "across c", "lowest_plasmon_eV": 14.83, "interband_onset_eV": null, "reflectance_percent": {"450 nm": 55, "550 nm": 58, "633 nm": 58, "650 nm": 58}, "permittivity_at_633_nm": {"ε1": -3.1, "ε2": 25}, "dip_in_reflectance": {"wavelength_nm": 390, "reflectance_percent": 52}, "interband_ε2": {"0.5 eV": 47, "0.75 eV": 39, "1 eV": 32, "1.25 eV": 32, "1.5 eV": 35, "2 eV": 25, "3 eV": 15, "5 eV": 8.8}, "plasmonic_quality_−ε1/ε2_at_633_nm": 0.13, "colour_CIELAB": {"L*": 81, "a*": 0, "b*": 3, "C*": 3}, "sunlight_absorbed_by_an_opaque_piece_percent": 38, "daylight_through_a_10_nm_film_percent": 19, "width_of_hyperbolic_range_eV": 0.0, "absorption_of_a_small_sphere_in_water_um2_per_um3": {"400 to 700 nm": 13, "700 to 1350 nm": 4.4}, "mean_interband_ε2_from_800_to_2500_nm": 36}, "ground_state": {"method": "r²SCAN", "program": "dft", "energy_above_hull_meV_per_atom": 72, "magnetic_order": "none"}, "notes_on_the_results": {"notes": ["The free electrons' plasma energy is 4.91 eV (5.3 across c and 3.9 along c). The plasmon is given for light polarised across c, where the crystal conducts best. That polarisation's ε₁ first rises through zero at 1.88 eV, but with an ε₂ of 19 that is too damped to count as a plasmon. The lowest zero that is sharp, or has little loss, is the plasmon at 14.83 eV.", "Up to 8 eV, the mean ε₂ of the transitions between bands has a local peak of 50 at 0.6 eV. For light polarised across c, the ε₂ of the transitions between bands is already over 1 at 0.3 eV, the lowest energy that is looked at, so no onset is given. A clear window, in which it stays under 1 just above the plasmon, is looked for only where the plasmon lies under 5 eV.", "At 633 nm, by axis, ε is 0.56 + 20i across c and −11 + 36i along c. Depending on the polarisation, it reflects 53% across c and 68% along c, a contrast of 15 points.", "The absorption of a small sphere of it in water has no strong, clear peak between 0.5 and 5 eV, but rises to 60 μm² per μm³ by 5 eV. The sphere's plasmon needs ε₁ near −3.5 and a small ε₂.", "From 0.51 eV to 1.63 eV, ε₁ is negative for one polarisation and positive for another, and that is the widest of several such stretches. But to count as hyperbolic it has to be larger in size than ε₂ in both, and no such range is 0.05 eV wide. Within that stretch it comes nearest at 0.97 eV, where ε is −12 + 34i across c and 13 + 37i along c."]}, "run_times": {"this_property": ["r²SCAN single point with independent-particle optics (8 atoms, 576 k-points, 105 bands, k·p interpolation between the k-points): 40 s on 4 vCPUs (AMD EPYC)."]}}